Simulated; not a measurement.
{"formula": "Cu5AuZn7", "space_group": "Imm2", "property": "Mössbauer parameters", "of": {"nucleus": "197Au"}, "method": {"name": "r²SCAN", "program": "dft", "known_error": "Those of linear gold(I) were 11 to 38% too small, and those of square-planar gold(III) up to 1.9 mm/s off, most of all where the measured one is near zero."}, "notes": ["Spin–orbit coupling is left out, which can move the gradients at and beside Au. In our tests it moved some heavy elements' by next to nothing, and Bi's in Bi₂Se₃ by over half."], "values": {"sites": {"Au": {"isomer_shift_mm_per_s": null, "quadrupole_splitting_mm_per_s": 0.45, "Vzz_1e21_V_per_m2": 4.22, "asymmetry": 0.04, "Vzz_axis": "along c (towards a neighbouring Zn)"}}}, "structure": {"cell": {"a": 4.945, "b": 8.46, "c": 8.428}, "sites": [["Cu", "2a", 0, 0, 0], ["Cu", "8e", 0.2475, 0.2539, 0.008], ["Au", "2b", 0, 0.5, 0.231], ["Zn", "2a", 0, 0, 0.5208], ["Zn", "2b", 0, 0.5, 0.5639], ["Zn", "2b", 0, 0.5, 0.8927], ["Zn", "4d", 0, 0.1658, 0.2552], ["Zn", "4d", 0, 0.1844, 0.761]], "relaxed_in": "r²SCAN", "starting_structure": "a calculated one from the Alexandria database"}, "ground_state": {"method": "r²SCAN", "program": "dft", "energy_above_hull_meV_per_atom": 65, "magnetic_order": "none"}, "notes_on_the_results": {"notes": ["The parameters are for atoms at rest. Velocities are for the γ ray of 77.3 keV. The splitting has the sign of eQVzz, for the ground level's tabulated quadrupole moment Q of +547 mb (Stone, IAEA, INDC(NDS)-0833, 2021).", "At Au the isomer shift comes out as +0.29 mm/s.", "At Au, a coarser mesh of k-points changes the quadrupole splitting by 0.03 mm/s.", "By Löwdin's projections in the DFT code, Au's d orbitals hold 9.80 electrons, and dxy + dx²−y² − (dxz + dyz)/2 − dz² is −0.01, with z along the axis of Vzz. These counts move charge from anions to cations, so they compare only between sites with like neighbours, and to about 0.03 electron. A positive imbalance makes Vzz more positive, but uneven p orbitals, which aren't counted, often outweigh it.", "The isomer shift is against a source in Pt, from the density at the nucleus by a straight line that is fitted to the measured shifts of 12 sites. It misses those by nearly a fifth of their range, so the shift isn't given as a value."]}, "run_times": {"this_property": ["r²SCAN single point with electric field gradients (13 atoms, 1,215 k-points): 3.3 min on 4 vCPUs (Intel Xeon).", "r²SCAN single point with electric field gradients on a coarser k-mesh as a check (13 atoms, 500 k-points): 93 s on 4 vCPUs (Intel Xeon).", "r²SCAN single point (13 atoms, 500 k-points): 25 s on 16 vCPUs (AMD EPYC).", "Together these used 26 vCPU-minutes."]}}